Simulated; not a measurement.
{"material": "amorphous Hf₄₇Si₃₁Zr₁₃Mg₉ oxide", "nominal_atomic_percent": {"Hf": 16.15, "Mg": 3.09, "O": 65.64, "Si": 10.65, "Zr": 4.47}, "how_its_cells_were_made": "The learned potential PET-MAD-S 1.6 cooled 6 melts of about 99 atoms (starting temperature 3900 to 4400 K) at 86 to 97 K/ps, with its pressure corrected to DFT's, to 45% of their starting temperature, and then to 300 K in a few ps. VASP, in r²SCAN+rVV10 without spin, then relaxed each glass's atoms and volume at 0 K. Springs kept the hot anions from pairing. So fast a quench leaves more disorder than a real glass has, and the composition may really crystallise or unmix.", "cells": 6, "density": {"method": "The volume that VASP's r²SCAN+rVV10 gave after the learned potential's quench.", "known_error": "It was 4% from the measured density (root mean square) in 45 oxide glasses and dense films.", "g_per_cm3": 6.33}, "thermal_conductivity": {"method": "Calculated by the harmonic theory of Allen and Feldman, in r²SCAN+rVV10 without spin, by our plane-wave PAW DFT code. That relaxed each cell's atoms again at its volume, to 0.003 eV/Å, and found its force constants by perturbation theory, at 500 eV and Γ. They were interpolated to 4×4×4 wavevectors, with the long-ranged forces of the Born charges. A mode's diffusivity sums its couplings to the others by the heat flux, and we gave that sum's delta function a Gaussian's standard deviation of 1.3 meV, which is four spacings of the lower half of the modes. The modes have Bose–Einstein statistics, and the structure is frozen at every temperature. Anharmonicity, the long free paths of sound waves, any electrons' heat and a film's interfaces are left out.", "known_error": "It usually reads low, and it failed its check on films. For about 55 bulk oxide glasses at room temperature, it gave a median 0.8 of the measured value, and 0.65 to 1.1 for eight in ten. About a quarter of those were measured as diffusivities, which we multiplied by our own heat capacities. For 19 oxide and nitride films the median was 0.8 too, but that range was 0.5 to 1.6, and it predicted the changes between one laboratory's films no better than assuming none. In–Zn and In–Ga–Zn oxides read 0.45 to 0.75, and no oxide of Hf or Zr could be checked. Other temperatures are nearly unchecked, and the cold values can be much lower still, as Si₃N₄'s was at 100 K.", "numerical_tests": "In tests on three to fourteen oxide cells each, other k-points, a higher cutoff or HSE06 moved the value at 300 K by under 2%. Twice the atoms moved Al₂O₃'s by 2%, and SiO₂'s by −1 ± 8%. VASP's force constants, with our own sum, agreed within 3% in two cells.", "cautions": ["Some of these results are doubtful; see the notes after them."], "at_300_k_w_per_m_k": 0.757, "its_standard_error_over_the_cells": 0.01, "by_cell_at_300_k_w_per_m_k": {"1": 0.733, "2": 0.782, "3": 0.716, "4": 0.772, "5": 0.789, "6": 0.747}, "thermal_diffusivity_at_300_k_mm2_per_s": 0.322, "by_temperature_w_per_m_k": {"100 K": 0.365, "150 K": 0.511, "200 K": 0.619, "250 K": 0.699, "300 K": 0.757, "400 K": 0.832, "500 K": 0.875, "600 K": 0.902}, "notes_on_the_results": {"cautions": ["In cell 2, some interpolated modes away from Γ are imaginary, and are left out."]}}, "minimum_thermal_conductivity": {"method": "Cahill and Pohl's formula, for comparison, with the speeds of sound from Voigt's averages of VASP's r²SCAN+rVV10 elastic constants. For those a learned potential proposed how the ions follow a strain.", "known_error": "For about 75 oxides and nitrides, the value at 300 K was a median 1.0 times the measured one, and 0.7 to 1.6 for eight in ten. Such cells' Young's moduli average about a fifth under the measured ones, so the speeds are probably a tenth low.", "longitudinal_and_transverse_speeds_km_per_s": [5.0, 2.71], "at_300_k_w_per_m_k": 0.97, "at_high_temperature_w_per_m_k": 1.1}, "thermodynamics": {"method": "Our harmonic sums over the same r²SCAN+rVV10 modes of our DFT code, at constant volume.", "known_error": "They weren't checked against measurements. They leave out anharmonicity, expansion, the glass transition and the configurational entropy.", "heat_capacity_j_per_g_k": {"100 K": 0.146, "150 K": 0.223, "200 K": 0.285, "250 K": 0.334, "300 K": 0.371, "400 K": 0.422, "500 K": 0.453, "600 K": 0.473}, "vibrational_entropy_at_300_k_j_per_k_and_mole_of_atoms": 17.9, "zero_point_energy_mev_per_atom": 79.6}, "vibrations": {"method": "Our sums over the same harmonic r²SCAN+rVV10 modes and Allen–Feldman diffusivities of our DFT code, with the cells pooled. A participation ratio is 1 where all atoms share a mode's energy equally.", "known_error": "They weren't checked against measurements. In four cells of various glasses, VASP's wavenumbers agreed within about 5 cm⁻¹ (root mean square). So small a cell describes the lowest band poorly, and overstates a localised mode's participation ratio.", "columns": ["per cent of the modes", "their mean diffusivity in mm²/s", "per cent of the conductivity at 300 K", "their mean participation ratio at Γ", "per cent of the infrared intensity at Γ, by the Born charges of every cell"], "by_wavenumber_per_cm": {"0 to 100": [7.9, 0.559, 19.5, 0.19, 0.8], "100 to 200": [16.1, 0.369, 25.2, 0.31, 4.0], "200 to 300": [15.0, 0.296, 17.4, 0.38, 9.5], "300 to 400": [13.5, 0.283, 13.4, 0.36, 15.6], "400 to 500": [12.8, 0.266, 10.4, 0.34, 16.3], "500 to 600": [11.1, 0.271, 7.7, 0.31, 14.9], "600 to 700": [6.7, 0.256, 3.6, 0.24, 6.8], "700 to 800": [4.4, 0.16, 1.2, 0.15, 5.0], "800 to 900": [3.7, 0.102, 0.5, 0.08, 6.8], "900 to 1000": [4.7, 0.127, 0.6, 0.1, 10.4], "1000 to 1100": [3.6, 0.181, 0.5, 0.1, 8.6], "1100 to 1200": [0.4, 0.164, 0.0, 0.03, 1.0], "1200 to 1300": [0.2, 0.028, 0.0, 0.02, 0.4]}}, "dielectric_response": {"method": "Perturbation theory in r²SCAN+rVV10 by our DFT code, on a shifted 2×2×2 mesh, with the ions' part from the harmonic modes at Γ. One soft mode can dominate that part in a cell, so these are medians over every cell.", "known_error": "These weren't themselves checked against measurements. In 356 oxide cells both constants were a median 2% above those of a method in VASP, whose static constant erred by about 25% against measured oxides. That one was 1.6 to 1.8 times too high for five of nine films with much La or Zr, and only 0.4 to 0.6 of the four highest measured constants, those of Nb₂O₅, SrTa₂O₆, LaLuO₃ and a bismuth borate.", "electronic_dielectric_constant": 3.64, "static_dielectric_constant": 14.7, "mean_born_charges_e": {"Hf": 4.77, "Mg": 2.19, "O": -2.19, "Si": 3.56, "Zr": 4.87}}, "run_times": ["r²SCAN+rVV10 relaxation, perturbation theory with a field and Allen–Feldman sums in our DFT code, 6 runs (99 atoms): 541 to 689 s each on 16 vCPUs (AMD EPYC)."]}